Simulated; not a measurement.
{"formula": "AgAlS2", "space_group": "R3m", "property": "infrared spectrum", "method": {"name": "r²SCAN, from the harmonic vibrations at Γ and the Born charges", "program": "dft", "known_error": "In our tests of r²SCAN on 200 measured infrared and Raman lines of 41 crystals, half of the frequencies were within 1.6% and nine in ten within 7%, soft ones worst, but no intensity was compared with a measurement."}, "notes": ["By symmetry, the optical modes are 3A1 + 3E, seen in both Raman and infrared spectra.", "Only a few kinds of bond are examined in naming a mode's motion, so it may also stretch others.", "The lines are at their harmonic, transverse frequencies, and a negative one is imaginary. Stability away from Γ wasn't calculated. Intensities are areas, averaged over directions and for a mole of the formula as it's written. A relative one has the largest as 100. Brackets give the direction of the field that is absorbed. Only the main shares of the kinetic energy are given.", "The remaining notes are on the crystal's structure and ground state.", "r²SCAN puts Cu's and Ag's filled d levels too high, so such a compound's gap is typically 0.6 to 1.1 eV too narrow, and can close."], "caution": "Some of these results are doubtful; see the notes after them.", "values": {"infrared_active_lines": 6, "strongest_line_cm-1": 319, "its_intensity_km_per_mol": 1299, "total_intensity_km_per_mol": 1967, "highest_polar_longitudinal_frequency_cm-1": 484, "lines": [{"frequency_cm-1": -18, "symmetry": "E (⊥ c)", "relative_intensity": 2, "raman_active": true, "kinetic_energy": "Ag 46%, S 36%, Al 18%"}, {"frequency_cm-1": 193, "symmetry": "E (⊥ c)", "relative_intensity": 14, "raman_active": true, "kinetic_energy": "S 95%"}, {"frequency_cm-1": 201, "symmetry": "A1 (∥ c)", "relative_intensity": 3, "raman_active": true, "kinetic_energy": "Ag 44%, S 41%", "motion": "stretches Ag–S"}, {"frequency_cm-1": 319, "symmetry": "E (⊥ c)", "relative_intensity": 100, "raman_active": true, "kinetic_energy": "Al 63%, S 37%", "motion": "stretches Al–S"}, {"frequency_cm-1": 353, "symmetry": "A1 (∥ c)", "relative_intensity": 5, "raman_active": true, "kinetic_energy": "S 85%", "motion": "stretches Ag–S and Al–S"}, {"frequency_cm-1": 447, "symmetry": "A1 (∥ c)", "relative_intensity": 27, "raman_active": true, "kinetic_energy": "Al 59%, S 41%", "motion": "stretches Al–S"}]}, "structure": {"cell": {"a": 3.517, "c": 20.664}, "sites": [["Ag", "3a", 0, 0, 0], ["Al", "3a", 0, 0, 0.1563], ["S", "3a", 0, 0, 0.4226], ["S", "3a", 0, 0, 0.8832]], "relaxed_in": "r²SCAN", "starting_structure": "a calculated one from the Materials Project"}, "ground_state": {"method": "r²SCAN", "program": "dft", "energy_above_hull_meV_per_atom": 89, "magnetic_order": "none"}, "notes_on_the_results": {"notes": ["The Born charges, as means over directions and each element's atoms, are 1.14 for Ag, 3.13 for Al and −2.14 for S. A line's dipole needn't follow from the mean Born charges, since their principal values run from −2.45 to −1.68 for S.", "The lowest vibration at Γ, at 18i cm⁻¹, is too near zero to tell whether the crystal would distort.", "The remaining notes are on the crystal's structure and ground state.", "The crystal lies 89 meV per atom above another structure of this formula, a measured one (COD 1509153) in space group I-42d."]}, "run_times": {"this_property": ["r²SCAN DFPT Γ-point phonons, permittivity and Born charges with their ground state (4 atoms, 242 k-points, further k-points of its own for the field's response): 46 s on 4 vCPUs (Intel Xeon).", "r²SCAN DFPT Γ-point phonons with their ground state (4 atoms, 864 k-points): 24 s on 16 vCPUs (Intel Xeon).", "Together these used 9.5 vCPU-minutes."]}}